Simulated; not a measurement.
{"formula": "LiCuRhF6", "space_group": "C2/c", "property": "orbital make-up of the electronic states", "method": {"name": "r²SCAN+U (U = 3 eV on Cu), with Löwdin's projections of the states", "program": "our DFT code", "known_error": "In our tests on eleven compounds of Cr to Ni, VASP's U, which acts on other orbitals than our DFT code's, gave the d states 1 to 9 points more of the valence edge, in one made the lowest empty state another band's, and moved the d states' centre up by up to 0.4 eV and the anion's p down by up to 0.6 in the five where those were compared, while another choice of orbitals often changes a share by 10 to 60% of itself."}, "notes": ["Our DFT code projects the states on free atoms' orbitals, made orthogonal by Löwdin's method, and our own script averages over energy, so counts and shares are approximate.", "A shell's centre is the mean energy of the middle 80% of its filled states, over all its element's atoms, and its marks are the means around their 10% and 90% points. Its count includes its share of the bonds, so a formally empty shell has one too.", "What a shell has below the lowest energy that is counted, as in the 2s bands of N, O and F, is left out, so its count can be short.", "Energies are from the valence-band top, and states are counted down to −12 eV. A shell may have gaps between its marks, so its centre is a mean and needn't be a level. Weight in a distant band can pull a mark far out, and the centre too.", "The U lowers the filled states of the shell that it acts on and raises the empty ones, so these figures depend on its size.", "The shares of the highest filled and the lowest empty state are means over any states that are degenerate with them. Those within 0.3 eV can differ, since a flatter band nearby can outweigh that state.", "The rest of the states lies in shells that aren't named, such as most elements' outer s, or in no orbital, as between the atoms. Most metals' empty p shells aren't projected on, so their neighbours' counts and shares take in part of that weight.", "The remaining notes are on the crystal's structure and ground state.", "In our tests on five chlorides and bromides, the gap in r²SCAN with a U was up to 1.5 eV too narrow. We have tested no fluoride, whose gap may be several eV too narrow.", "r²SCAN+U can choose the wrong magnetic order, or give one to a crystal that really has none.", "Where Cu is beyond divalent, the gap and the moments can be false: r²SCAN with a U gave both to LaCuO₃, whose films are paramagnetic metals (Wang et al., arXiv:2504.07369, 2025).", "With a U, an order of the d orbitals can distort a crystal far more than it really does."], "caution": "The crystal's structure or ground state is in some doubt; see the notes after the results.", "structure": {"cell": {"a": 4.925, "b": 8.816, "c": 8.925, "beta": 92.28}, "sites": [["Li", "4e", 0, 0.3278, 0.25], ["Cu", "4a", 0, 0, 0], ["Rh", "4e", 0, 0.662, 0.25], ["F", "8f", 0.1735, 0.1642, 0.3727], ["F", "8f", 0.1755, 0.4963, 0.3737], ["F", "8f", 0.1771, 0.1762, 0.8688]], "relaxed_in": "r²SCAN+U (U = 3 eV on Cu)", "starting_structure": "a calculated one from the Alexandria database"}, "values": {"filled_shells": {"Cu 3d": {"electrons_per_atom": 9.1, "centre_eV": -4.02, "lower_mark_eV": -6.4, "upper_mark_eV": -2.1}, "Rh 4d": {"electrons_per_atom": 7.1, "centre_eV": -1.84, "lower_mark_eV": -6.3, "upper_mark_eV": -0.1}, "F 2p": {"electrons_per_atom": 5.6, "centre_eV": -4.39, "lower_mark_eV": -6.4, "upper_mark_eV": -2.3}}, "shares_within_0.3_eV_of_the_valence_band_top_percent": {"Rh 4d": 72, "F 2p": 25, "Cu 3d": 2, "the rest": 1}, "shares_within_0.3_eV_of_the_conduction_band_bottom_percent": {"Cu 3d": 73, "F 2p": 14, "Rh 4d": 9, "the rest": 4}, "shares_of_the_highest_filled_state_percent": {"Rh 4d": 65, "F 2p": 28, "Cu 3d": 6, "the rest": 1}, "shares_of_the_lowest_empty_state_percent": {"Cu 3d": 71, "F 2p": 13, "Rh 4d": 12, "the rest": 4}}, "ground_state": {"method": "r²SCAN+U", "program": "our DFT code", "energy_above_hull_meV_per_atom": 11, "magnetic_order": "antiferromagnetic"}, "notes_on_the_results": {"notes": ["The remaining notes are on the crystal's structure and ground state.", "The crystal's relaxation began in space group P-31c with 18 atoms in the primitive cell, and didn't keep that symmetry.", "The electrons with a U may settle in several states, and this is the lowest that a search found in this cell."]}, "run_times": {"this_property": ["Our DFT code, r²SCAN+U single point with density of states (18 atoms, 108 k-points, 1,183-point k-mesh for the density of states, spin-polarised): 2.1 min on 16 vCPUs (Intel Xeon)."]}}